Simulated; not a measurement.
{"material": "amorphous Zn₀.₈Ba₀.₂O₁ on 4H-SiC", "family": "amorphous insulators on GaN and silicon carbide", "design": {"channel": "4H-SiC", "host": "Zn", "guest": "Ba", "share": 0.2, "nitrogen": 0}, "what": "one periodic stack of amorphous Zn₀.₈Ba₀.₂O₁ and 4H-SiC(0001), with two interfaces", "formula": "Ba12Zn48C120H24O72Si120", "method": "Quenched from the melt with the learned potential PET-MAD, and partly relaxed in r²SCAN with the channel's inner planes held. The barriers use this stack's line-up, HSE06 edges for the channel, and dielectric-dependent PBE0 edges for the vibrating glass. The channel is two mirrored halves, whose backs are capped with hydrogen and face each other across a gap.", "check_against_measurements": {"summary": "Barriers for holes were compared with 18 photoemission values from three groups, mostly of simple oxides on GaN. A change of insulator within one group's values was 0.63 eV off, against 1.03 eV for predicting no change, but among the metal oxides alone it was hardly better than predicting no change. Barriers for electrons failed the same check (1.6 eV off, no better than no change), and oxynitrides, the interface's own dipole and the other properties are unchecked.", "properties": {"barrier for holes": {"bar": "missed, with an error in a change of 0.63 eV, where 0.5 was allowed and predicting no change gives 1.03", "least_change_taken_as_resolved": "0.65 eV"}}, "failed": {"barrier for electrons": "an error in a change of 1.63 eV, against a bar of 0.50 and 1.60 for predicting no change"}}, "known_limit": "Against 12 measured cases on GaN and SiC, ten of this method's conduction edges were within about 0.8 eV, as often high as low. MgO's was about 3 eV too low, and that of an oxide of Al and Ti 1.5 eV too high. So a change in the barrier for electrons between insulators was no better than predicting none.", "caveats": ["By our own rule, a cell is partly crystallised if its cations' strongest Bragg peak is over half a perfect crystal's. Glassy ones have 0.15 to 0.4 of it, and some lie between.", "The hybrid's gaps of these glasses can miss those of real films by about 2 eV either way. Silica's is 9.9 eV against a measured 8.9 (Afanas'ev and Stesmans, 2000), and MgO's barriers on GaN are 2.3 eV for holes and 0.1 for electrons, against a measured 1.2 and 2.8 (Supardan and colleagues, 2019)."], "quench_ps": 13.8, "partly_crystallised": false, "strongest_bragg_peak_of_the_cations": 0.166, "barriers_ev": {"electrons": -2.339, "holes": 2.784}, "r2scan_gap_at_one_k_point_ev": 0.487, "largest_force_left_ev_angstrom": 0.474, "structure_from_learned_potential": {"lattice_angstrom": [[9.228, 5.328, 0.0], [-9.228, 5.328, 0.0], [0.0, 0.0, 52.284]], "sites_fractional": [["Si", 0.9994, 0.501, 0.5242], ["Si", 0.1697, 0.8329, 0.5251], ["Si", 1.0, 0.9979, 0.5256], ["Si", 0.166, 0.3343, 0.5264], ["Si", 0.3353, 0.667, 0.5246], ["Si", 0.3334, 0.169, 0.5256], ["Si", 0.5019, 0.5024, 0.5237], ["Si", 0.6639, 0.8325, 0.5242], ["Si", 0.5015, 0.003, 0.5236], ["Si", 0.6666, 0.3344, 0.5246], ["Si", 0.8319, 0.666, 0.5239], ["Si", 0.8341, 0.1679, 0.5236], ["C", 0.168, 0.6668, 0.5123], ["C", 0.3336, 0.0024, 0.5127], ["C", 0.1655, 0.1664, 0.5135], ["C", 0.3324, 0.4991, 0.5125], ["C", 0.5001, 0.8349, 0.5119], ["C", 0.4999, 0.3333, 0.5123], ["C", 0.6669, 0.6688, 0.5117], ["C", 0.8338, 0.9991, 0.5128], ["C", 0.6679, 0.1687, 0.5117], ["C", 0.8322, 0.4997, 0.5119], ["C", 0.002, 0.8337, 0.5126], ["C", 0.0014, 0.3342, 0.5124], ["Si", 0.1668, 0.6667, 0.4763], ["Si", 0.333, 0.0006, 0.4764], ["Si", 0.1664, 0.1666, 0.4769], ["Si", 0.3325, 0.4994, 0.4765], ["Si", 0.4999, 0.8334, 0.476], ["Si", 0.4998, 0.333, 0.4763], ["Si", 0.6666, 0.6671, 0.476], ["Si", 0.8336, 0.9996, 0.4764], ["Si", 0.6669, 0.1672, 0.476], ["Si", 0.8329, 0.4997, 0.4761], ["Si", 0.0006, 0.8337, 0.4765], ["Si", 0.0008, 0.3337, 0.4764], ["C", 0.1667, 0.5, 0.464], ["C", 0.3333, 0.8333, 0.464], ["C", 0.1667, 1.0, 0.464], ["C", 0.3333, 0.3333, 0.464], ["C", 0.5, 0.6667, 0.464], ["C", 0.5, 0.1667, 0.464], ["C", 0.6667, 0.5, 0.464], ["C", 0.8333, 0.8333, 0.464], ["C", 0.6667, 1.0, 0.464], ["C", 0.8333, 0.3333, 0.464], ["C", 0.0, 0.6667, 0.464], ["C", 0.0, 0.1667, 0.464], ["Si", 0.1667, 0.5, 0.4278], ["Si", 0.3333, 0.8333, 0.4278], ["Si", 0.1667, 1.0, 0.4278], ["Si", 0.3333, 0.3333, 0.4278], ["Si", 0.5, 0.6667, 0.4278], ["Si", 0.5, 0.1667, 0.4278], ["Si", 0.6667, 0.5, 0.4278], ["Si", 0.8333, 0.8333, 0.4278], ["Si", 0.6667, 1.0, 0.4278], ["Si", 0.8333, 0.3333, 0.4278], ["Si", 0.0, 0.6667, 0.4278], ["Si", 0.0, 0.1667, 0.4278], ["C", 0.1667, 0.6667, 0.4158], ["C", 0.3333, 0.0, 0.4158], ["C", 0.1667, 0.1667, 0.4158], ["C", 0.3333, 0.5, 0.4158], ["C", 0.5, 0.8333, 0.4158], ["C", 0.5, 0.3333, 0.4158], ["C", 0.6667, 0.6667, 0.4158], ["C", 0.8333, 0.0, 0.4158], ["C", 0.6667, 0.1667, 0.4158], ["C", 0.8333, 0.5, 0.4158], ["C", 0.0, 0.8333, 0.4158], ["C", 0.0, 0.3333, 0.4158], ["Si", 0.1667, 0.6667, 0.3797], ["Si", 0.3333, 0.0, 0.3797], ["Si", 0.1667, 0.1667, 0.3797], ["Si", 0.3333, 0.5, 0.3797], ["Si", 0.5, 0.8333, 0.3797], ["Si", 0.5, 0.3333, 0.3797], ["Si", 0.6667, 0.6667, 0.3797], ["Si", 0.8333, 0.0, 0.3797], ["Si", 0.6667, 0.1667, 0.3797], ["Si", 0.8333, 0.5, 0.3797], ["Si", 0.0, 0.8333, 0.3797], ["Si", 0.0, 0.3333, 0.3797], ["C", 1.0, 0.5, 0.3677], ["C", 0.1667, 0.8333, 0.3677], ["C", 0.0, 0.0, 0.3677], ["C", 0.1667, 0.3333, 0.3677], ["C", 0.3333, 0.6667, 0.3677], ["C", 0.3333, 0.1667, 0.3677], ["C", 0.5, 0.5, 0.3677], ["C", 0.6667, 0.8333, 0.3677], ["C", 0.5, 1.0, 0.3677], ["C", 0.6667, 0.3333, 0.3677], ["C", 0.8333, 0.6667, 0.3677], ["C", 0.8333, 0.1667, 0.3677], ["Si", 1.0, 0.5, 0.3315], ["Si", 0.1667, 0.8333, 0.3315], ["Si", 0.0, 0.0, 0.3315], ["Si", 0.1667, 0.3333, 0.3315], ["Si", 0.3333, 0.6667, 0.3315], ["Si", 0.3333, 0.1667, 0.3315], ["Si", 0.5, 0.5, 0.3315], ["Si", 0.6667, 0.8333, 0.3315], ["Si", 0.5, 1.0, 0.3315], ["Si", 0.6667, 0.3333, 0.3315], ["Si", 0.8333, 0.6667, 0.3315], ["Si", 0.8333, 0.1667, 0.3315], ["C", 0.1667, 0.6667, 0.3194], ["C", 0.3333, 0.0, 0.3194], ["C", 0.1667, 0.1667, 0.3194], ["C", 0.3333, 0.5, 0.3194], ["C", 0.5, 0.8333, 0.3194], ["C", 0.5, 0.3333, 0.3194], ["C", 0.6667, 0.6667, 0.3194], ["C", 0.8333, 0.0, 0.3194], ["C", 0.6667, 0.1667, 0.3194], ["C", 0.8333, 0.5, 0.3194], ["C", 0.0, 0.8333, 0.3194], ["C", 0.0, 0.3333, 0.3194], ["H", 0.1667, 0.6667, 0.299], ["H", 0.3333, 0.0, 0.299], ["H", 0.1667, 0.1667, 0.299], ["H", 0.3333, 0.5, 0.299], ["H", 0.5, 0.8333, 0.299], ["H", 0.5, 0.3333, 0.299], ["H", 0.6667, 0.6667, 0.299], ["H", 0.8333, 0.0, 0.299], ["H", 0.6667, 0.1667, 0.299], ["H", 0.8333, 0.5, 0.299], ["H", 0.0, 0.8333, 0.299], ["H", 0.0, 0.3333, 0.299], ["Si", 0.001, 0.5055, 0.9989], ["Si", 0.1664, 0.8364, 0.9999], ["Si", 0.0041, 0.0077, 0.9991], ["Si", 0.1674, 0.3373, 0.9997], ["Si", 0.3324, 0.6689, 0.0004], ["Si", 0.3358, 0.1694, 0.999], ["Si", 0.4996, 0.5019, 0.9998], ["Si", 0.6679, 0.8344, 0.9999], ["Si", 0.5029, 0.003, 0.9997], ["Si", 0.6692, 0.3378, 0.9991], ["Si", 0.8338, 0.6697, 0.0001], ["Si", 0.8361, 0.172, 0.9993], ["C", 0.1675, 0.6707, 0.0121], ["C", 0.3352, 0.0024, 0.0115], ["C", 0.1696, 0.1707, 0.0118], ["C", 0.3341, 0.5031, 0.012], ["C", 0.5014, 0.8356, 0.012], ["C", 0.5011, 0.3357, 0.0116], ["C", 0.6669, 0.6682, 0.0121], ["C", 0.8349, 0.0031, 0.0113], ["C", 0.668, 0.17, 0.0115], ["C", 0.834, 0.5034, 0.0119], ["C", 0.0005, 0.8378, 0.0115], ["C", 0.001, 0.3375, 0.0118], ["Si", 0.1666, 0.6672, 0.048], ["Si", 0.3338, 0.0004, 0.0478], ["Si", 0.1672, 0.1673, 0.0478], ["Si", 0.3334, 0.5004, 0.048], ["Si", 0.5002, 0.8338, 0.048], ["Si", 0.5002, 0.3337, 0.0477], ["Si", 0.6666, 0.6667, 0.0481], ["Si", 0.8338, 0.0007, 0.0477], ["Si", 0.667, 0.1674, 0.0477], ["Si", 0.8333, 0.5003, 0.0478], ["Si", 0.0001, 0.8341, 0.0478], ["Si", 1.0, 0.334, 0.0478], ["C", 0.1667, 0.5, 0.0601], ["C", 0.3333, 0.8333, 0.0601], ["C", 0.1667, 1.0, 0.0601], ["C", 0.3333, 0.3333, 0.0601], ["C", 0.5, 0.6667, 0.0601], ["C", 0.5, 0.1667, 0.0601], ["C", 0.6667, 0.5, 0.0601], ["C", 0.8333, 0.8333, 0.0601], ["C", 0.6667, 1.0, 0.0601], ["C", 0.8333, 0.3333, 0.0601], ["C", 0.0, 0.6667, 0.0601], ["C", 0.0, 0.1667, 0.0601], ["Si", 0.1667, 0.5, 0.0963], ["Si", 0.3333, 0.8333, 0.0963], ["Si", 0.1667, 1.0, 0.0963], ["Si", 0.3333, 0.3333, 0.0963], ["Si", 0.5, 0.6667, 0.0963], ["Si", 0.5, 0.1667, 0.0963], ["Si", 0.6667, 0.5, 0.0963], ["Si", 0.8333, 0.8333, 0.0963], ["Si", 0.6667, 1.0, 0.0963], ["Si", 0.8333, 0.3333, 0.0963], ["Si", 0.0, 0.6667, 0.0963], ["Si", 0.0, 0.1667, 0.0963], ["C", 0.1667, 0.6667, 0.1084], ["C", 0.3333, 0.0, 0.1084], ["C", 0.1667, 0.1667, 0.1084], ["C", 0.3333, 0.5, 0.1084], ["C", 0.5, 0.8333, 0.1084], ["C", 0.5, 0.3333, 0.1084], ["C", 0.6667, 0.6667, 0.1084], ["C", 0.8333, 0.0, 0.1084], ["C", 0.6667, 0.1667, 0.1084], ["C", 0.8333, 0.5, 0.1084], ["C", 0.0, 0.8333, 0.1084], ["C", 0.0, 0.3333, 0.1084], ["Si", 0.1667, 0.6667, 0.1445], ["Si", 0.3333, 0.0, 0.1445], ["Si", 0.1667, 0.1667, 0.1445], ["Si", 0.3333, 0.5, 0.1445], ["Si", 0.5, 0.8333, 0.1445], ["Si", 0.5, 0.3333, 0.1445], ["Si", 0.6667, 0.6667, 0.1445], ["Si", 0.8333, 0.0, 0.1445], ["Si", 0.6667, 0.1667, 0.1445], ["Si", 0.8333, 0.5, 0.1445], ["Si", 0.0, 0.8333, 0.1445], ["Si", 0.0, 0.3333, 0.1445], ["C", 1.0, 0.5, 0.1564], ["C", 0.1667, 0.8333, 0.1564], ["C", 0.0, 0.0, 0.1564], ["C", 0.1667, 0.3333, 0.1564], ["C", 0.3333, 0.6667, 0.1564], ["C", 0.3333, 0.1667, 0.1564], ["C", 0.5, 0.5, 0.1564], ["C", 0.6667, 0.8333, 0.1564], ["C", 0.5, 1.0, 0.1564], ["C", 0.6667, 0.3333, 0.1564], ["C", 0.8333, 0.6667, 0.1564], ["C", 0.8333, 0.1667, 0.1564], ["Si", 1.0, 0.5, 0.1926], ["Si", 0.1667, 0.8333, 0.1926], ["Si", 0.0, 0.0, 0.1926], ["Si", 0.1667, 0.3333, 0.1926], ["Si", 0.3333, 0.6667, 0.1926], ["Si", 0.3333, 0.1667, 0.1926], ["Si", 0.5, 0.5, 0.1926], ["Si", 0.6667, 0.8333, 0.1926], ["Si", 0.5, 1.0, 0.1926], ["Si", 0.6667, 0.3333, 0.1926], ["Si", 0.8333, 0.6667, 0.1926], ["Si", 0.8333, 0.1667, 0.1926], ["C", 0.1667, 0.6667, 0.2047], ["C", 0.3333, 0.0, 0.2047], ["C", 0.1667, 0.1667, 0.2047], ["C", 0.3333, 0.5, 0.2047], ["C", 0.5, 0.8333, 0.2047], ["C", 0.5, 0.3333, 0.2047], ["C", 0.6667, 0.6667, 0.2047], ["C", 0.8333, 0.0, 0.2047], ["C", 0.6667, 0.1667, 0.2047], ["C", 0.8333, 0.5, 0.2047], ["C", 0.0, 0.8333, 0.2047], ["C", 0.0, 0.3333, 0.2047], ["H", 0.1667, 0.6667, 0.2252], ["H", 0.3333, 0.0, 0.2252], ["H", 0.1667, 0.1667, 0.2252], ["H", 0.3333, 0.5, 0.2252], ["H", 0.5, 0.8333, 0.2252], ["H", 0.5, 0.3333, 0.2252], ["H", 0.6667, 0.6667, 0.2252], ["H", 0.8333, 0.0, 0.2252], ["H", 0.6667, 0.1667, 0.2252], ["H", 0.8333, 0.5, 0.2252], ["H", 0.0, 0.8333, 0.2252], ["H", 0.0, 0.3333, 0.2252], ["Zn", 0.9937, 0.8405, 0.9524], ["Zn", 0.0812, 0.4238, 0.6434], ["O", 0.7701, 0.0146, 0.7739], ["O", 0.8836, 0.3426, 0.6074], ["Zn", 0.1167, 0.9694, 0.757], ["O", 0.6567, 0.836, 0.5561], ["Ba", 0.6654, 0.6425, 0.5913], ["O", 0.5169, 0.1607, 0.6099], ["O", 0.6044, 0.4682, 0.917], ["Zn", 0.7735, 0.1797, 0.7965], ["Zn", 0.4915, 0.8555, 0.9011], ["Zn", 0.0011, 0.8096, 0.5713], ["Zn", 0.3497, 0.3655, 0.5723], ["O", 0.5106, 0.5088, 0.5545], ["Zn", 0.1927, 0.1942, 0.9502], ["O", 0.0035, 0.5135, 0.9684], ["O", 0.0113, 0.8045, 0.7352], ["O", 0.2934, 0.4798, 0.7621], ["Zn", 0.9485, 0.455, 0.8507], ["Ba", 0.0205, 0.187, 0.692], ["Zn", 0.4205, 0.4573, 0.916], ["O", 0.7458, 0.6832, 0.7945], ["O", 0.1708, 0.3342, 0.5577], ["O", 0.698, 0.4964, 0.6317], ["O", 0.1631, 0.839, 0.9682], ["O", 0.0856, 0.5654, 0.7007], ["Zn", 0.7074, 0.8139, 0.777], ["O", 0.8575, 0.9719, 0.8589], ["Ba", 0.117, 0.1353, 0.6058], ["O", 0.0449, 0.3607, 0.8555], ["Zn", 0.0137, 0.6263, 0.6743], ["O", 0.2426, 0.277, 0.9156], ["Ba", 0.3139, 0.8775, 0.7157], ["O", 0.4673, 0.662, 0.9147], ["O", 0.4378, 0.2819, 0.7912], ["Zn", 0.7084, 0.8778, 0.6699], ["O", 0.1056, 0.1605, 0.7458], ["O", 0.8281, 0.6675, 0.5547], ["O", 0.9897, 0.2816, 0.7897], ["O", 0.017, 0.0169, 0.9675], ["O", 0.7041, 0.174, 0.8307], ["Zn", 0.086, 0.3353, 0.8211], ["Zn", 0.608, 0.8791, 0.6256], ["O", 0.2562, 0.4787, 0.6626], ["O", 0.0844, 0.0019, 0.7931], ["Zn", 0.7489, 0.6537, 0.6538], ["O", 0.2163, 0.9984, 0.634], ["Zn", 0.827, 0.1616, 0.6261], ["O", 0.4229, 0.6976, 0.7133], ["Ba", 0.9258, 0.8111, 0.8281], ["Zn", 0.1673, 0.8612, 0.9118], ["Ba", 0.7502, 0.7986, 0.9006], ["O", 0.8344, 0.1671, 0.5549], ["O", 0.7114, 0.3276, 0.6924], ["Ba", 0.7748, 0.5791, 0.7523], ["O", 0.39, 0.3914, 0.6096], ["O", 0.8352, 0.1725, 0.9681], ["Zn", 0.8669, 0.5019, 0.6199], ["O", 0.8212, 0.913, 0.6988], ["Zn", 0.4084, 0.9896, 0.6306], ["O", 0.663, 0.8303, 0.9684], ["Zn", 0.3256, 0.8321, 0.9535], ["Zn", 0.8346, 0.3306, 0.572], ["Zn", 0.4964, 0.1626, 0.574], ["Ba", 0.6178, 0.3665, 0.8281], ["Zn", 0.7413, 0.1417, 0.7446], ["O", 0.5054, 0.9992, 0.9679], ["O", 0.9929, 0.4967, 0.555], ["Ba", 0.0109, 0.3659, 0.9366], ["O", 0.6064, 0.7107, 0.6471], ["Zn", 0.2771, 0.5816, 0.6916], ["Zn", 0.0942, 0.3488, 0.7543], ["Zn", 0.6888, 0.0045, 0.9512], ["Zn", 0.6185, 0.1109, 0.6828], ["Zn", 0.9823, 0.8748, 0.7033], ["Zn", 0.5175, 0.3142, 0.627], ["Zn", 0.9818, 0.0962, 0.7778], ["O", 0.9553, 0.7186, 0.605], ["O", 0.4626, 0.3878, 0.7222], ["O", 0.6863, 0.2461, 0.7696], ["O", 0.4207, 0.0135, 0.6695], ["Zn", 0.728, 0.0383, 0.8516], ["O", 0.3416, 0.886, 0.917], ["Zn", 0.6384, 0.8519, 0.7206], ["O", 0.6377, 0.7148, 0.7445], ["O", 0.3469, 0.6755, 0.5555], ["Zn", 0.8228, 0.0035, 0.5717], ["O", 0.6946, 0.0359, 0.6547], ["Ba", 0.1679, 0.6284, 0.5899], ["O", 0.0512, 0.5841, 0.6407], ["O", 0.6657, 0.3265, 0.556], ["Zn", 0.6766, 0.5132, 0.9511], ["O", 0.6793, 0.9889, 0.9156], ["O", 0.168, 0.3374, 0.9687], ["O", 0.5041, 0.0088, 0.5549], ["Zn", 0.2956, 0.1009, 0.6671], ["O", 0.4344, 0.3161, 0.6615], ["O", 0.8332, 0.676, 0.9685], ["O", 0.8668, 0.5588, 0.8441], ["O", 0.3395, 0.1807, 0.5573], ["Zn", 0.2853, 0.2012, 0.7273], ["Zn", 0.5482, 0.3584, 0.6923], ["Zn", 0.4918, 0.6679, 0.9515], ["O", 0.9322, 0.2947, 0.7317], ["Zn", 0.4051, 0.4723, 0.6444], ["O", 0.3262, 0.0633, 0.747], ["O", 0.0169, 0.2277, 0.6419], ["O", 0.1711, 0.8293, 0.5563], ["O", 0.7959, 0.9797, 0.6077], ["O", 0.1743, 0.064, 0.6968], ["Zn", 0.2619, 0.1366, 0.8111], ["Ba", 0.1348, 0.1824, 0.8702], ["Ba", 0.5121, 0.1889, 0.9319], ["Zn", 0.0555, 0.8135, 0.6351], ["Zn", 0.8922, 0.4035, 0.7084], ["O", 0.6185, 0.023, 0.717], ["O", 0.309, 0.0772, 0.8437], ["O", 0.0046, 0.8619, 0.9148], ["O", 0.3325, 0.6722, 0.9688], ["O", 0.2528, 0.3137, 0.8223], ["Zn", 0.4908, 0.8486, 0.5732], ["O", 0.9397, 0.7535, 0.6689], ["O", 0.5041, 0.5099, 0.9684], ["Zn", 0.4413, 0.5546, 0.7356], ["O", 0.5242, 0.9288, 0.8656], ["Zn", 0.3354, 0.3874, 0.7878], ["O", 0.435, 0.8418, 0.6093], ["Zn", 0.4209, 0.0018, 0.8518], ["Zn", 0.49, 0.1844, 0.7659], ["O", 0.3373, 0.168, 0.9677], ["O", 0.99, 0.9864, 0.5578], ["O", 0.6691, 0.344, 0.9679]]}, "structure_after_r2scan": {"lattice_angstrom": [[9.228, 5.328, 0.0], [-9.228, 5.328, 0.0], [0.0, 0.0, 52.284]], "sites_fractional": [["Si", 0.9984, 0.5013, 0.5243], ["Si", 0.1692, 0.8333, 0.5253], ["Si", 0.9989, 0.996, 0.5251], ["Si", 0.1634, 0.3337, 0.5257], ["Si", 0.334, 0.666, 0.5242], ["Si", 0.3315, 0.167, 0.5249], ["Si", 0.5, 0.5011, 0.5233], ["Si", 0.6638, 0.832, 0.5244], ["Si", 0.5004, 0.0023, 0.5234], ["Si", 0.666, 0.3337, 0.5245], ["Si", 0.8286, 0.6641, 0.5234], ["Si", 0.8323, 0.1666, 0.5234], ["C", 0.167, 0.6667, 0.5127], ["C", 0.3326, 0.0012, 0.5127], ["C", 0.1643, 0.166, 0.5134], ["C", 0.3311, 0.4983, 0.5123], ["C", 0.4996, 0.8342, 0.5122], ["C", 0.4989, 0.3324, 0.5125], ["C", 0.6649, 0.6678, 0.5117], ["C", 0.8328, 0.9984, 0.5128], ["C", 0.6668, 0.1679, 0.5118], ["C", 0.8314, 0.4991, 0.512], ["C", 0.0004, 0.8315, 0.5127], ["C", 0.9991, 0.3341, 0.5126], ["Si", 0.1666, 0.6666, 0.4763], ["Si", 0.3328, 0.0002, 0.4763], ["Si", 0.1661, 0.1665, 0.4766], ["Si", 0.3323, 0.4994, 0.4762], ["Si", 0.5, 0.8334, 0.476], ["Si", 0.4998, 0.3328, 0.4762], ["Si", 0.6662, 0.6671, 0.4758], ["Si", 0.8333, 0.9994, 0.4762], ["Si", 0.6667, 0.1672, 0.4759], ["Si", 0.8328, 0.4995, 0.476], ["Si", 0.0005, 0.8332, 0.4764], ["Si", 0.0003, 0.3337, 0.4763], ["C", 0.1667, 0.5, 0.464], ["C", 0.3333, 0.8333, 0.464], ["C", 0.1667, 1.0, 0.464], ["C", 0.3333, 0.3333, 0.464], ["C", 0.5, 0.6667, 0.464], ["C", 0.5, 0.1667, 0.464], ["C", 0.6667, 0.5, 0.464], ["C", 0.8333, 0.8333, 0.464], ["C", 0.6667, 1.0, 0.464], ["C", 0.8333, 0.3333, 0.464], ["C", 0.0, 0.6667, 0.464], ["C", 0.0, 0.1667, 0.464], ["Si", 0.1667, 0.5, 0.4278], ["Si", 0.3333, 0.8333, 0.4278], ["Si", 0.1667, 1.0, 0.4278], ["Si", 0.3333, 0.3333, 0.4278], ["Si", 0.5, 0.6667, 0.4278], ["Si", 0.5, 0.1667, 0.4278], ["Si", 0.6667, 0.5, 0.4278], ["Si", 0.8333, 0.8333, 0.4278], ["Si", 0.6667, 1.0, 0.4278], ["Si", 0.8333, 0.3333, 0.4278], ["Si", 0.0, 0.6667, 0.4278], ["Si", 0.0, 0.1667, 0.4278], ["C", 0.1667, 0.6667, 0.4158], ["C", 0.3333, 0.0, 0.4158], ["C", 0.1667, 0.1667, 0.4158], ["C", 0.3333, 0.5, 0.4158], ["C", 0.5, 0.8333, 0.4158], ["C", 0.5, 0.3333, 0.4158], ["C", 0.6667, 0.6667, 0.4158], ["C", 0.8333, 0.0, 0.4158], ["C", 0.6667, 0.1667, 0.4158], ["C", 0.8333, 0.5, 0.4158], ["C", 0.0, 0.8333, 0.4158], ["C", 0.0, 0.3333, 0.4158], ["Si", 0.1667, 0.6667, 0.3797], ["Si", 0.3333, 0.0, 0.3797], ["Si", 0.1667, 0.1667, 0.3797], ["Si", 0.3333, 0.5, 0.3797], ["Si", 0.5, 0.8333, 0.3797], ["Si", 0.5, 0.3333, 0.3797], ["Si", 0.6667, 0.6667, 0.3797], ["Si", 0.8333, 0.0, 0.3797], ["Si", 0.6667, 0.1667, 0.3797], ["Si", 0.8333, 0.5, 0.3797], ["Si", 0.0, 0.8333, 0.3797], ["Si", 0.0, 0.3333, 0.3797], ["C", 1.0, 0.5, 0.3677], ["C", 0.1667, 0.8333, 0.3677], ["C", 0.0, 0.0, 0.3677], ["C", 0.1667, 0.3333, 0.3677], ["C", 0.3333, 0.6667, 0.3677], ["C", 0.3333, 0.1667, 0.3677], ["C", 0.5, 0.5, 0.3677], ["C", 0.6667, 0.8333, 0.3677], ["C", 0.5, 1.0, 0.3677], ["C", 0.6667, 0.3333, 0.3677], ["C", 0.8333, 0.6667, 0.3677], ["C", 0.8333, 0.1667, 0.3677], ["Si", 1.0, 0.5, 0.3315], ["Si", 0.1667, 0.8333, 0.3315], ["Si", 0.0, 0.0, 0.3315], ["Si", 0.1667, 0.3333, 0.3315], ["Si", 0.3333, 0.6667, 0.3315], ["Si", 0.3333, 0.1667, 0.3315], ["Si", 0.5, 0.5, 0.3315], ["Si", 0.6667, 0.8333, 0.3315], ["Si", 0.5, 1.0, 0.3315], ["Si", 0.6667, 0.3333, 0.3315], ["Si", 0.8333, 0.6667, 0.3315], ["Si", 0.8333, 0.1667, 0.3315], ["C", 0.1667, 0.6667, 0.3194], ["C", 0.3333, 0.0, 0.3194], ["C", 0.1667, 0.1667, 0.3194], ["C", 0.3333, 0.5, 0.3194], ["C", 0.5, 0.8333, 0.3194], ["C", 0.5, 0.3333, 0.3194], ["C", 0.6667, 0.6667, 0.3194], ["C", 0.8333, 0.0, 0.3194], ["C", 0.6667, 0.1667, 0.3194], ["C", 0.8333, 0.5, 0.3194], ["C", 0.0, 0.8333, 0.3194], ["C", 0.0, 0.3333, 0.3194], ["H", 0.1667, 0.6667, 0.299], ["H", 0.3333, 0.0, 0.299], ["H", 0.1667, 0.1667, 0.299], ["H", 0.3333, 0.5, 0.299], ["H", 0.5, 0.8333, 0.299], ["H", 0.5, 0.3333, 0.299], ["H", 0.6667, 0.6667, 0.299], ["H", 0.8333, 0.0, 0.299], ["H", 0.6667, 0.1667, 0.299], ["H", 0.8333, 0.5, 0.299], ["H", 0.0, 0.8333, 0.299], ["H", 0.0, 0.3333, 0.299], ["Si", 0.0001, 0.5043, 0.9991], ["Si", 0.1671, 0.835, 0.0002], ["Si", 0.0026, 0.0054, 0.9994], ["Si", 0.1672, 0.3359, 0.9999], ["Si", 0.3312, 0.6664, 0.001], ["Si", 0.3358, 0.1674, 0.9996], ["Si", 0.4989, 0.499, 0.0003], ["Si", 0.6669, 0.8322, 0.0], ["Si", 0.5036, 0.0016, 0.0001], ["Si", 0.6686, 0.3348, 0.9996], ["Si", 0.8333, 0.6681, 0.0001], ["Si", 0.8355, 0.17, 0.9993], ["C", 0.1667, 0.6691, 0.0122], ["C", 0.3355, 0.0007, 0.0116], ["C", 0.1689, 0.1689, 0.0117], ["C", 0.3337, 0.5011, 0.012], ["C", 0.5009, 0.8337, 0.012], ["C", 0.501, 0.3337, 0.0118], ["C", 0.6664, 0.6665, 0.012], ["C", 0.834, 0.0012, 0.0111], ["C", 0.6684, 0.1683, 0.0116], ["C", 0.8333, 0.5021, 0.0118], ["C", 0.0004, 0.8362, 0.0113], ["C", 0.0006, 0.3361, 0.0115], ["Si", 0.1665, 0.667, 0.0482], ["Si", 0.3339, 0.0, 0.048], ["Si", 0.167, 0.167, 0.0479], ["Si", 0.3333, 0.5, 0.0482], ["Si", 0.5002, 0.8335, 0.0481], ["Si", 0.5001, 0.3334, 0.048], ["Si", 0.6665, 0.6664, 0.0481], ["Si", 0.8335, 0.0003, 0.0478], ["Si", 0.667, 0.1671, 0.0479], ["Si", 0.8331, 0.5002, 0.0479], ["Si", 1.0, 0.8337, 0.0479], ["Si", 0.9998, 0.3337, 0.0478], ["C", 0.1667, 0.5, 0.0601], ["C", 0.3333, 0.8333, 0.0601], ["C", 0.1667, 1.0, 0.0601], ["C", 0.3333, 0.3333, 0.0601], ["C", 0.5, 0.6667, 0.0601], ["C", 0.5, 0.1667, 0.0601], ["C", 0.6667, 0.5, 0.0601], ["C", 0.8333, 0.8333, 0.0601], ["C", 0.6667, 1.0, 0.0601], ["C", 0.8333, 0.3333, 0.0601], ["C", 0.0, 0.6667, 0.0601], ["C", 0.0, 0.1667, 0.0601], ["Si", 0.1667, 0.5, 0.0963], ["Si", 0.3333, 0.8333, 0.0963], ["Si", 0.1667, 1.0, 0.0963], ["Si", 0.3333, 0.3333, 0.0963], ["Si", 0.5, 0.6667, 0.0963], ["Si", 0.5, 0.1667, 0.0963], ["Si", 0.6667, 0.5, 0.0963], ["Si", 0.8333, 0.8333, 0.0963], ["Si", 0.6667, 1.0, 0.0963], ["Si", 0.8333, 0.3333, 0.0963], ["Si", 0.0, 0.6667, 0.0963], ["Si", 0.0, 0.1667, 0.0963], ["C", 0.1667, 0.6667, 0.1084], ["C", 0.3333, 0.0, 0.1084], ["C", 0.1667, 0.1667, 0.1084], ["C", 0.3333, 0.5, 0.1084], ["C", 0.5, 0.8333, 0.1084], ["C", 0.5, 0.3333, 0.1084], ["C", 0.6667, 0.6667, 0.1084], ["C", 0.8333, 0.0, 0.1084], ["C", 0.6667, 0.1667, 0.1084], ["C", 0.8333, 0.5, 0.1084], ["C", 0.0, 0.8333, 0.1084], ["C", 0.0, 0.3333, 0.1084], ["Si", 0.1667, 0.6667, 0.1445], ["Si", 0.3333, 0.0, 0.1445], ["Si", 0.1667, 0.1667, 0.1445], ["Si", 0.3333, 0.5, 0.1445], ["Si", 0.5, 0.8333, 0.1445], ["Si", 0.5, 0.3333, 0.1445], ["Si", 0.6667, 0.6667, 0.1445], ["Si", 0.8333, 0.0, 0.1445], ["Si", 0.6667, 0.1667, 0.1445], ["Si", 0.8333, 0.5, 0.1445], ["Si", 0.0, 0.8333, 0.1445], ["Si", 0.0, 0.3333, 0.1445], ["C", 1.0, 0.5, 0.1564], ["C", 0.1667, 0.8333, 0.1564], ["C", 0.0, 0.0, 0.1564], ["C", 0.1667, 0.3333, 0.1564], ["C", 0.3333, 0.6667, 0.1564], ["C", 0.3333, 0.1667, 0.1564], ["C", 0.5, 0.5, 0.1564], ["C", 0.6667, 0.8333, 0.1564], ["C", 0.5, 1.0, 0.1564], ["C", 0.6667, 0.3333, 0.1564], ["C", 0.8333, 0.6667, 0.1564], ["C", 0.8333, 0.1667, 0.1564], ["Si", 1.0, 0.5, 0.1926], ["Si", 0.1667, 0.8333, 0.1926], ["Si", 0.0, 0.0, 0.1926], ["Si", 0.1667, 0.3333, 0.1926], ["Si", 0.3333, 0.6667, 0.1926], ["Si", 0.3333, 0.1667, 0.1926], ["Si", 0.5, 0.5, 0.1926], ["Si", 0.6667, 0.8333, 0.1926], ["Si", 0.5, 1.0, 0.1926], ["Si", 0.6667, 0.3333, 0.1926], ["Si", 0.8333, 0.6667, 0.1926], ["Si", 0.8333, 0.1667, 0.1926], ["C", 0.1667, 0.6667, 0.2047], ["C", 0.3333, 0.0, 0.2047], ["C", 0.1667, 0.1667, 0.2047], ["C", 0.3333, 0.5, 0.2047], ["C", 0.5, 0.8333, 0.2047], ["C", 0.5, 0.3333, 0.2047], ["C", 0.6667, 0.6667, 0.2047], ["C", 0.8333, 0.0, 0.2047], ["C", 0.6667, 0.1667, 0.2047], ["C", 0.8333, 0.5, 0.2047], ["C", 0.0, 0.8333, 0.2047], ["C", 0.0, 0.3333, 0.2047], ["H", 0.1667, 0.6667, 0.2252], ["H", 0.3333, 0.0, 0.2252], ["H", 0.1667, 0.1667, 0.2252], ["H", 0.3333, 0.5, 0.2252], ["H", 0.5, 0.8333, 0.2252], ["H", 0.5, 0.3333, 0.2252], ["H", 0.6667, 0.6667, 0.2252], ["H", 0.8333, 0.0, 0.2252], ["H", 0.6667, 0.1667, 0.2252], ["H", 0.8333, 0.5, 0.2252], ["H", 0.0, 0.8333, 0.2252], ["H", 0.0, 0.3333, 0.2252], ["Zn", 0.9986, 0.8393, 0.9534], ["Zn", 0.0801, 0.4322, 0.6488], ["O", 0.7538, 0.9592, 0.7757], ["O", 0.8904, 0.3382, 0.6077], ["Zn", 0.096, 0.9082, 0.7588], ["O", 0.6595, 0.8353, 0.5567], ["Ba", 0.6548, 0.6286, 0.5905], ["O", 0.4941, 0.1469, 0.6094], ["O", 0.6084, 0.4675, 0.9177], ["Zn", 0.7547, 0.1261, 0.7986], ["Zn", 0.4906, 0.8341, 0.9017], ["Zn", 0.9923, 0.7599, 0.571], ["Zn", 0.34, 0.3577, 0.5703], ["O", 0.5045, 0.505, 0.5544], ["Zn", 0.1881, 0.1855, 0.952], ["O", 0.0015, 0.5148, 0.9685], ["O", 0.9771, 0.7478, 0.7372], ["O", 0.2629, 0.4343, 0.7625], ["Zn", 0.8752, 0.3398, 0.8473], ["Ba", 0.0262, 0.1652, 0.6933], ["Zn", 0.4157, 0.442, 0.9183], ["O", 0.7068, 0.6191, 0.7965], ["O", 0.1639, 0.3365, 0.5573], ["O", 0.6863, 0.4757, 0.6347], ["O", 0.1668, 0.8387, 0.9682], ["O", 0.0469, 0.4682, 0.6907], ["Zn", 0.6833, 0.7569, 0.7782], ["O", 0.8514, 0.9055, 0.8598], ["Ba", 0.1413, 0.0809, 0.598], ["O", 0.0023, 0.2778, 0.8564], ["Zn", 0.9769, 0.5822, 0.6771], ["O", 0.2454, 0.257, 0.9165], ["Ba", 0.3119, 0.8519, 0.7125], ["O", 0.4573, 0.643, 0.9162], ["O", 0.4233, 0.2408, 0.7878], ["Zn", 0.7376, 0.9069, 0.6701], ["O", 0.0924, 0.1137, 0.7492], ["O", 0.8162, 0.6594, 0.5544], ["O", 0.9716, 0.2244, 0.7921], ["O", 0.0132, 0.0128, 0.9675], ["O", 0.7008, 0.1235, 0.834], ["Zn", 0.0731, 0.2738, 0.8238], ["Zn", 0.6348, 0.8832, 0.6216], ["O", 0.2937, 0.5365, 0.651], ["O", 0.0717, 0.9472, 0.7952], ["Zn", 0.7472, 0.6492, 0.6525], ["O", 0.2107, 0.9571, 0.6351], ["Zn", 0.8747, 0.1756, 0.6276], ["O", 0.3999, 0.6539, 0.7135], ["Ba", 0.9051, 0.742, 0.8292], ["Zn", 0.1761, 0.8592, 0.9137], ["Ba", 0.742, 0.7612, 0.9065], ["O", 0.8306, 0.1645, 0.555], ["O", 0.6789, 0.3, 0.6979], ["Ba", 0.7303, 0.5122, 0.7519], ["O", 0.3709, 0.3559, 0.6075], ["O", 0.8353, 0.1702, 0.9678], ["Zn", 0.8527, 0.4842, 0.6196], ["O", 0.814, 0.8914, 0.7017], ["Zn", 0.4109, 0.9725, 0.6295], ["O", 0.6608, 0.8251, 0.9682], ["Zn", 0.3307, 0.8304, 0.9547], ["Zn", 0.8359, 0.3278, 0.5716], ["Zn", 0.4977, 0.1624, 0.5731], ["Ba", 0.5646, 0.3565, 0.8289], ["Zn", 0.7242, 0.0831, 0.7457], ["O", 0.5085, 0.9979, 0.968], ["O", 0.992, 0.5028, 0.5557], ["Ba", 0.0121, 0.3668, 0.9382], ["O", 0.6547, 0.7563, 0.6464], ["Zn", 0.3158, 0.5746, 0.684], ["Zn", 0.0646, 0.2944, 0.7563], ["Zn", 0.6924, 0.0008, 0.9509], ["Zn", 0.6213, 0.0973, 0.684], ["Zn", 0.9636, 0.8375, 0.706], ["Zn", 0.5052, 0.3038, 0.6273], ["Zn", 0.9654, 0.04, 0.7804], ["O", 0.9329, 0.6964, 0.6059], ["O", 0.4287, 0.3429, 0.7227], ["O", 0.6654, 0.1802, 0.7711], ["O", 0.4303, 0.9969, 0.669], ["Zn", 0.7261, 0.9773, 0.8547], ["O", 0.3474, 0.8765, 0.9175], ["Zn", 0.6248, 0.8081, 0.7205], ["O", 0.6109, 0.6661, 0.7451], ["O", 0.3451, 0.6722, 0.5554], ["Zn", 0.8318, 0.0058, 0.571], ["O", 0.7719, 0.0958, 0.6624], ["Ba", 0.1742, 0.5873, 0.5902], ["O", 0.0343, 0.5793, 0.6416], ["O", 0.6663, 0.3277, 0.5564], ["Zn", 0.6749, 0.5043, 0.9528], ["O", 0.6825, 0.968, 0.9153], ["O", 0.169, 0.336, 0.9687], ["O", 0.5034, 0.008, 0.5548], ["Zn", 0.2806, 0.0591, 0.6674], ["O", 0.3937, 0.2753, 0.6616], ["O", 0.8327, 0.675, 0.968], ["O", 0.8261, 0.476, 0.8411], ["O", 0.3335, 0.1741, 0.5571], ["Zn", 0.2679, 0.149, 0.7301], ["Zn", 0.5123, 0.32, 0.6914], ["Zn", 0.487, 0.6601, 0.9532], ["O", 0.9099, 0.2449, 0.7327], ["Zn", 0.2965, 0.3653, 0.6404], ["O", 0.3043, 0.0037, 0.7487], ["O", 0.0751, 0.2512, 0.6435], ["O", 0.1741, 0.8339, 0.557], ["O", 0.8254, 0.9997, 0.6082], ["O", 0.1662, 0.0182, 0.6989], ["Zn", 0.2548, 0.0885, 0.8114], ["Ba", 0.1, 0.1223, 0.8779], ["Ba", 0.5067, 0.1812, 0.9338], ["Zn", 0.0537, 0.772, 0.6354], ["Zn", 0.865, 0.3448, 0.708], ["O", 0.5991, 0.9783, 0.7174], ["O", 0.3625, 0.077, 0.84], ["O", 0.0177, 0.8696, 0.9146], ["O", 0.328, 0.6657, 0.9692], ["O", 0.2467, 0.2691, 0.8209], ["Zn", 0.4906, 0.8465, 0.5719], ["O", 0.9221, 0.7202, 0.673], ["O", 0.5014, 0.5014, 0.9685], ["Zn", 0.4105, 0.5108, 0.7363], ["O", 0.5231, 0.8797, 0.8649], ["Zn", 0.3065, 0.3286, 0.785], ["O", 0.4539, 0.8394, 0.6092], ["Zn", 0.4755, 0.999, 0.8477], ["Zn", 0.4717, 0.1228, 0.7673], ["O", 0.3378, 0.1644, 0.9682], ["O", 0.9895, 0.9821, 0.557], ["O", 0.6684, 0.3364, 0.9682]]}, "definitions": "The barrier for holes is the channel's valence edge less the insulator's, and that for electrons is the insulator's conduction edge less the channel's. By our own rule, the glass's valence edge passes over one filled level for every 20 anions, which in oxides usually puts it 0.2 to 0.7 eV under the highest, and with nitrogen can put it further. Its conduction edge passes over up to as many empty levels that are spread over fewer than ten atoms.", "run_times": ["r²SCAN and HSE06 on the channel's crystal (8 atoms): 8 s on 16 vCPUs (Intel Xeon).", "melt, quench and vibrations of the glass with PET-MAD, 6 runs (130 atoms): 1,523 to 2,144 s each on 4 vCPUs (AMD EPYC, Intel Xeon).", "r²SCAN relaxation of the glass in the DFT code, 6 runs (130 atoms): 283 to 1,526 s each on 16 vCPUs (Intel Xeon).", "levels of the glass in the DFT code, once with HSE06 and twice with dielectric-dependent PBE0, 6 runs (130 atoms): 725 to 3,055 s each on 16 vCPUs (Intel Xeon).", "melt and quench of the insulator on the channel with PET-MAD, 10 runs (300 atoms): 898 to 1,646 s each on 16 vCPUs (AMD EPYC, Intel Xeon).", "r²SCAN relaxation of the stack in the DFT code, 10 runs (396 atoms): 366 to 791 s each on 16 vCPUs (AMD EPYC, Intel Xeon)."]}